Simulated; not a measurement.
{"material": "amorphous Ta₇₆Ti₁₄Si₁₀ oxide", "nominal_atomic_percent": {"O": 70.41, "Si": 2.96, "Ta": 22.49, "Ti": 4.14}, "how_its_cells_were_made": "The learned potential PET-MAD-S 1.6 cooled 6 melts of about 98 atoms (starting temperature 4300 to 4400 K) at 94 to 97 K/ps, with its pressure corrected to DFT's, to 45% of their starting temperature, and then to 300 K in a few ps. VASP, in r²SCAN+rVV10 without spin, then relaxed each glass's atoms and volume at 0 K. Springs kept the hot anions from pairing. So fast a quench leaves more disorder than a real glass has, and the composition may really crystallise or unmix.", "cell": "Number 1 of 6. One cell's values scatter about the glass's.", "atoms_in_the_cell": {"O": 69, "Si": 3, "Ta": 22, "Ti": 4}, "structure": {"method": "A learned potential's quench, last relaxed in r²SCAN+rVV10 by our DFT code.", "cubic_cell_side_angstrom": 10.829, "positions_angstrom": {"O": [[7.14, 10.71, 1.46], [0.86, 2.82, 9.73], [2.89, 3.39, 3.68], [4.56, 10.77, 6.78], [1.67, 7.67, 3.3], [5.75, 7.89, 8.89], [1.96, 7.26, 8.9], [3.82, 10.43, 1.44], [7.92, 0.88, 3.99], [9.89, 0.23, 8.78], [3.23, 8.73, 7.03], [7.34, 10.68, 6.47], [2.61, 5.81, 4.52], [7.83, 8.13, 1.01], [8.51, 1.96, 6.88], [3.81, 3.64, 6.1], [8.06, 5.68, 2.11], [6.98, 7.41, 4.18], [9.02, 1.94, 1.93], [2.13, 8.74, 0.71], [8.42, 8.26, 6.32], [5.73, 8.65, 6.14], [1.21, 4.05, 6.01], [10.27, 7.87, 7.93], [7.23, 5.98, 6.66], [4.06, 1.4, 4.97], [4.98, 4.17, 10.12], [7.28, 3.53, 0.36], [9.84, 6.14, 5.65], [2.95, 3.88, 0.86], [1.46, 6.69, 6.43], [10.69, 10.59, 3.15], [5.84, 6.37, 0.3], [0.9, 9.49, 9.25], [10.01, 7.3, 3.28], [4.22, 7.85, 4.34], [5.52, 1.94, 2.97], [7.91, 3.67, 3.6], [10.14, 5.0, 7.98], [1.3, 5.63, 0.37], [1.27, 1.44, 4.9], [5.43, 2.36, 8.16], [0.47, 8.63, 5.52], [4.35, 6.27, 6.8], [9.72, 10.31, 0.66], [10.05, 4.24, 0.8], [5.37, 5.08, 4.61], [3.67, 6.46, 2.05], [9.92, 2.72, 5.04], [2.3, 4.71, 8.19], [5.5, 10.16, 3.71], [1.93, 0.53, 10.53], [7.67, 1.69, 9.39], [8.13, 9.28, 9.3], [5.23, 1.44, 0.28], [1.31, 10.44, 7.09], [6.09, 2.68, 5.55], [10.28, 7.73, 10.64], [2.7, 1.58, 8.01], [8.36, 9.38, 3.48], [6.08, 10.55, 8.74], [3.7, 9.7, 9.67], [10.0, 0.14, 5.82], [5.27, 4.19, 2.35], [0.24, 2.05, 7.46], [2.59, 10.0, 4.4], [0.85, 2.7, 2.22], [0.29, 4.9, 3.63], [8.15, 6.39, 9.19]], "Si": [[2.85, 10.1, 0.19], [10.01, 1.67, 6.31], [3.13, 6.98, 3.48]], "Ta": [[1.27, 8.44, 7.4], [4.28, 9.8, 5.07], [9.06, 6.52, 7.29], [7.84, 2.41, 4.94], [4.15, 1.91, 6.86], [5.46, 0.41, 1.99], [0.57, 6.56, 4.53], [1.08, 3.67, 0.59], [4.49, 5.04, 0.99], [4.75, 9.3, 8.18], [6.03, 2.62, 9.97], [0.72, 10.41, 4.77], [1.06, 3.18, 4.11], [1.09, 0.66, 8.73], [8.26, 7.44, 2.75], [7.87, 0.22, 8.27], [7.06, 7.42, 10.2], [1.25, 7.37, 10.59], [5.8, 6.58, 5.62], [8.94, 0.11, 2.29], [4.7, 3.27, 4.16], [8.49, 3.84, 1.69]], "Ti": [[0.73, 3.91, 7.86], [9.86, 9.42, 9.94], [7.53, 9.28, 5.29], [2.83, 5.3, 6.54]]}}, "density": {"method": "The volume that VASP's r²SCAN+rVV10 gave after the learned potential's quench.", "known_error": "It was 4% from the measured density (root mean square) in 45 oxide glasses and dense films.", "g_per_cm3": 7.01}, "thermal_conductivity": {"method": "Calculated by the harmonic theory of Allen and Feldman, in r²SCAN+rVV10 without spin, by our plane-wave PAW DFT code. That relaxed the cell's atoms again at its volume, to 0.003 eV/Å, and found its force constants by perturbation theory, at 500 eV and Γ. They were interpolated to 4×4×4 wavevectors, with the long-ranged forces of the Born charges. A mode's diffusivity sums its couplings to the others by the heat flux, and we gave that sum's delta function a Gaussian's standard deviation of 1.2 meV, which is four spacings of the lower half of the modes. The modes have Bose–Einstein statistics, and the structure is frozen at every temperature. Anharmonicity, the long free paths of sound waves, any electrons' heat and a film's interfaces are left out.", "known_error": "It usually reads low, and it failed its check on films. For about 55 bulk oxide glasses at room temperature, it gave a median 0.8 of the measured value, and 0.65 to 1.1 for eight in ten. About a quarter of those were measured as diffusivities, which we multiplied by our own heat capacities. For 19 oxide and nitride films the median was 0.8 too, but that range was 0.5 to 1.6, and it predicted the changes between one laboratory's films no better than assuming none. In–Zn and In–Ga–Zn oxides read 0.45 to 0.75, and no oxide of Hf or Zr could be checked. Other temperatures are nearly unchecked, and the cold values can be much lower still, as Si₃N₄'s was at 100 K.", "cautions": ["Some of these results are doubtful; see the notes after them."], "at_300_k_w_per_m_k": 0.729, "along_x_y_and_z_at_300_k_w_per_m_k": [0.801, 0.757, 0.63], "by_temperature_w_per_m_k": {"100 K": 0.367, "150 K": 0.503, "200 K": 0.601, "250 K": 0.674, "300 K": 0.729, "400 K": 0.804, "500 K": 0.849, "600 K": 0.877}, "notes_on_the_results": {"cautions": ["In this cell, some interpolated modes away from Γ are imaginary, and are left out."]}}, "dielectric_response": {"method": "Perturbation theory in r²SCAN+rVV10 by our DFT code, on a shifted 2×2×2 mesh, with the ions' part from the harmonic modes at Γ. One soft mode can dominate that part in a cell.", "known_error": "These weren't themselves checked against measurements. In 356 oxide cells both constants were a median 2% above those of a method in VASP, whose static constant erred by about 25% against measured oxides. That one was 1.6 to 1.8 times too high for five of nine films with much La or Zr, and only 0.4 to 0.6 of the four highest measured constants, those of Nb₂O₅, SrTa₂O₆, LaLuO₃ and a bismuth borate.", "electronic_dielectric_constant": 4.43, "static_dielectric_constant": 23.3, "mean_born_charges_e": {"O": -2.47, "Si": 3.68, "Ta": 6.38, "Ti": 4.74}}, "run_times": ["r²SCAN+rVV10 relaxation, perturbation theory with a field and Allen–Feldman sums in our DFT code (98 atoms): 527 s on 16 vCPUs (AMD EPYC)."]}